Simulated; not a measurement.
{"formula": "Tl2MoO4", "space_group": "C2", "property": "Bader charges", "method": {"name": "r²SCAN, with Bader's analysis of the density", "program": "our DFT code", "known_error": "In our tests on over 100 crystals, our DFT code's and VASP's mean charges of an element differed by 0.01 e in the median, and by about 0.3 e at most, in perchlorates, where our DFT code's match a calculation with all the electrons."}, "notes": ["A Bader charge is not an oxidation state: in a salt it's usually smaller, and in an alloy it also counts how the atoms share the space.", "Our own script averages the atoms' charges, and gives any maximum of the density on a bond between two like atoms of a non-metal or metalloid to those atoms.", "The values leave out spin–orbit coupling.", "The remaining notes are on the crystal's structure and ground state.", "In a wide-gap oxide of Ti, V, Nb, Ta, Mo or W, the gap in r²SCAN is typically 0 to 15% below the measured edge of absorption, by our tests.", "With spin–orbit coupling a gap in r²SCAN is usually too narrow, so it needn't be nearer the real one than the gap without."], "values": {"mean_charges_e": {"Tl": 0.81, "Mo": 2.66, "O": -1.07}, "mean_basin_volumes_Å3": {"Tl": 29.2, "Mo": 11.1, "O": 16.8}}, "structure": {"cell": {"a": 10.454, "b": 6.498, "c": 8.046, "beta": 91.41}, "sites": [["Tl", "2a", 0, 0, 0], ["Tl", "2b", 0, 0.0422, 0.5], ["Tl", "4c", 0.164, 0.4974, 0.8183], ["Mo", "4c", 0.1609, 0.5194, 0.3075], ["O", "4c", 0.0506, 0.7259, 0.3024], ["O", "4c", 0.0841, 0.3151, 0.1973], ["O", "4c", 0.1981, 0.4369, 0.5125], ["O", "4c", 0.1973, 0.0928, 0.7943]], "relaxed_in": "r²SCAN", "starting_structure": "a calculated one from the Materials Project"}, "ground_state": {"method": "r²SCAN", "program": "our DFT code", "energy_above_hull_meV_per_atom": 0, "magnetic_order": "none"}, "run_times": {"this_property": ["Our DFT code, r²SCAN single point with Bader charges (14 atoms, 144 k-points): 42 s on 4 vCPUs (AMD EPYC)."]}}